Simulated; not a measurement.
{"material": "amorphous Ti₀.₆Ta₀.₄O₂.₂ on Si", "family": "amorphous insulators on silicon, germanium and other cubic channels", "design": {"channel": "Si", "host": "Ti", "guest": "Ta", "share": 0.4, "nitrogen": 0}, "what": "one cell of amorphous Ti₀.₆Ta₀.₄O₂.₂", "formula": "Ta12Ti18O66", "method": "Quenched from the melt with the learned potential PET-MAD, which also gave the vibrations, and relaxed with its cell in r²SCAN (our DFT code). The gap with vibrations is from one snapshot, so its difference from the gap at rest is noisy. A gap is at Γ. It passes over one filled level for every 20 anions, and up to as many empty ones that are spread over fewer than ten atoms. The optical permittivity is from r²SCAN in VASP.", "check_against_measurements": {"summary": "This method failed its check, against internal photoemission from one group on 12 channels and photoemission from seven groups on silicon. Between channels, a change in the insulator's conduction edge over the channel's valence edge was 0.68 eV off (root mean square), where 0.5 was allowed and predicting no change gives 0.70. A change of insulator was 0.69 eV off for electrons, against 0.64, and 0.87 for holes, against 0.92. Without silica, both were about twice as far off as predicting no change. Against internal photoemission, the conduction edges of insulators other than silica lay 0.5 eV too low on silicon, on average, and 0.5 eV too high on germanium. Barriers for holes were 0.7 eV too high on average, and Al₂O₃'s and HfO₂'s on silicon 0.9 to 2.3 eV too high. Nine of the alloy channels weren't compared, SiGe among them. The channel's gap, which the barrier for electrons subtracts, is unchecked, as are the density, the permittivity and the bonds.", "properties": {}}, "caveats": ["By our own rule, a cell is partly crystallised if its cations' strongest Bragg peak is over half a perfect crystal's. Glassy ones have 0.15 to 0.4 of it, and some lie between.", "The hybrid's gaps of these glasses can miss those of real films by about 2 eV either way. Silica's is 9.9 eV against a measured 8.9 (Afanas'ev and Stesmans, 2000)."], "quench_ps": 14.7, "partly_crystallised": false, "density_g_cm3": 5.165, "optical_permittivity_zz": 4.438, "gap_ev": {"r2scan": 3.459, "hse06": 4.639, "dielectric_dependent_pbe0": 5.17, "dielectric_dependent_pbe0_with_vibrations": 5.029}, "cations": {"Ta": {"anions_around": 5.417, "median_bond_angstrom": 1.931}, "Ti": {"anions_around": 5.111, "median_bond_angstrom": 1.868}}, "largest_force_left_ev_angstrom": 0.051, "structure_from_learned_potential": {"lattice_angstrom": [[10.95, 0.0, 0.0], [0.0, 10.95, 0.0], [0.0, 0.0, 10.95]], "sites_fractional": [["Ta", 0.0106, 0.3187, 0.8793], ["O", 0.3962, 0.9742, 0.4319], ["O", 0.8369, 0.3707, 0.8443], ["O", 0.3608, 0.6005, 0.6804], ["Ta", 0.9843, 0.6767, 0.1475], ["Ti", 0.594, 0.5401, 0.0217], ["Ti", 0.1069, 0.9469, 0.1555], ["Ti", 0.5246, 0.0941, 0.7774], ["O", 0.3552, 0.7305, 0.1789], ["O", 0.9371, 0.9772, 0.457], ["O", 0.4491, 0.3975, 0.5347], ["Ti", 0.8347, 0.6951, 0.8839], ["O", 0.512, 0.3848, 0.277], ["O", 0.1805, 0.0773, 0.501], ["O", 0.7853, 0.7699, 0.5741], ["Ti", 0.7246, 0.5227, 0.2586], ["Ti", 0.4331, 0.2456, 0.2052], ["O", 0.6968, 0.4482, 0.1161], ["Ta", 0.3673, 0.8212, 0.3246], ["O", 0.6989, 0.9967, 0.26], ["O", 0.0005, 0.3114, 0.0596], ["O", 0.8016, 0.1941, 0.1717], ["O", 0.2865, 0.8723, 0.6721], ["O", 0.2274, 0.9155, 0.2808], ["O", 0.5673, 0.1862, 0.402], ["Ta", 0.684, 0.8144, 0.1876], ["O", 0.8264, 0.0253, 0.6871], ["O", 0.2401, 0.2681, 0.6416], ["Ti", 0.665, 0.6437, 0.5613], ["Ta", 0.9672, 0.1953, 0.181], ["Ta", 0.0292, 0.5768, 0.6493], ["O", 0.8013, 0.8478, 0.824], ["O", 0.6339, 0.553, 0.4241], ["O", 0.546, 0.7531, 0.5974], ["Ta", 0.2586, 0.6617, 0.0493], ["Ta", 0.3139, 0.4284, 0.6362], ["O", 0.0528, 0.4361, 0.7611], ["Ti", 0.8627, 0.3386, 0.4873], ["O", 0.8861, 0.6187, 0.7481], ["O", 0.416, 0.0762, 0.2327], ["Ti", 0.5682, 0.0124, 0.387], ["O", 0.1984, 0.5223, 0.9552], ["O", 0.3433, 0.2854, 0.0687], ["O", 0.4265, 0.1107, 0.6454], ["O", 0.1871, 0.2827, 0.9063], ["O", 0.832, 0.788, 0.1032], ["Ti", 0.2716, 0.136, 0.9464], ["O", 0.9536, 0.2161, 0.5665], ["O", 0.7736, 0.0728, 0.9477], ["O", 0.1182, 0.7011, 0.735], ["O", 0.5381, 0.8439, 0.3101], ["O", 0.5871, 0.9447, 0.7628], ["Ti", 0.2648, 0.1054, 0.6494], ["O", 0.9796, 0.1639, 0.8317], ["Ti", 0.022, 0.1216, 0.4528], ["Ta", 0.6883, 0.3803, 0.7665], ["O", 0.5889, 0.4216, 0.899], ["O", 0.0314, 0.9136, 0.8446], ["O", 0.3059, 0.2457, 0.328], ["O", 0.6514, 0.9762, 0.5164], ["O", 0.2772, 0.7712, 0.9171], ["O", 0.1376, 0.5984, 0.1678], ["O", 0.4112, 0.5487, 0.0284], ["O", 0.5683, 0.1956, 0.0997], ["O", 0.0, 0.8104, 0.2778], ["Ti", 0.3185, 0.4127, 0.9513], ["O", 0.1019, 0.1023, 0.2801], ["Ta", 0.9108, 0.8099, 0.4289], ["Ta", 0.6862, 0.0803, 0.0953], ["Ti", 0.8902, 0.0069, 0.8385], ["O", 0.9543, 0.628, 0.9857], ["Ti", 0.1758, 0.8417, 0.8011], ["O", 0.4302, 0.1083, 0.9115], ["O", 0.684, 0.6414, 0.9302], ["O", 0.1155, 0.8005, 0.0761], ["Ti", 0.3788, 0.7435, 0.6125], ["O", 0.2187, 0.0567, 0.8036], ["O", 0.9567, 0.2552, 0.349], ["Ti", 0.7155, 0.9067, 0.6645], ["O", 0.6204, 0.6509, 0.1743], ["O", 0.9688, 0.0353, 0.1098], ["O", 0.9166, 0.4793, 0.5384], ["O", 0.1745, 0.5032, 0.5697], ["O", 0.6568, 0.534, 0.6818], ["O", 0.2102, 0.0375, 0.0605], ["Ta", 0.5854, 0.3533, 0.4305], ["O", 0.7682, 0.7659, 0.3419], ["O", 0.7503, 0.3744, 0.3504], ["Ti", 0.2806, 0.0864, 0.3402], ["O", 0.0091, 0.7014, 0.5136], ["O", 0.6303, 0.2195, 0.7652], ["O", 0.7113, 0.3319, 0.5734], ["O", 0.6162, 0.9169, 0.0656], ["O", 0.371, 0.396, 0.7978], ["O", 0.883, 0.5705, 0.2423], ["O", 0.3311, 0.7168, 0.4517]]}, "structure_after_r2scan": {"lattice_angstrom": [[11.075, 0.116, 0.033], [0.116, 10.731, 0.141], [0.033, 0.141, 11.063]], "sites_fractional": [["Ta", 0.0108, 0.3206, 0.8819], ["O", 0.3927, 0.9697, 0.4335], ["O", 0.8379, 0.371, 0.8361], ["O", 0.3628, 0.5939, 0.6811], ["Ta", 0.9758, 0.6748, 0.1542], ["Ti", 0.5926, 0.5436, 0.0112], ["Ti", 0.1144, 0.9508, 0.1539], ["Ti", 0.5249, 0.099, 0.7776], ["O", 0.3496, 0.7224, 0.1828], ["O", 0.9343, 0.9836, 0.4525], ["O", 0.4514, 0.3905, 0.5422], ["Ti", 0.8383, 0.6936, 0.8782], ["O", 0.5176, 0.3927, 0.279], ["O", 0.1818, 0.0756, 0.4973], ["O", 0.7855, 0.7791, 0.5798], ["Ti", 0.7156, 0.5063, 0.2477], ["Ti", 0.4365, 0.2525, 0.2132], ["O", 0.6912, 0.4402, 0.1029], ["Ta", 0.3651, 0.8135, 0.3253], ["O", 0.6933, 0.9933, 0.2667], ["O", 0.9894, 0.3239, 0.0587], ["O", 0.8052, 0.186, 0.18], ["O", 0.2861, 0.8761, 0.6645], ["O", 0.2262, 0.9132, 0.2844], ["O", 0.5602, 0.1858, 0.3997], ["Ta", 0.6787, 0.8106, 0.1952], ["O", 0.8275, 0.0399, 0.6943], ["O", 0.2458, 0.2547, 0.6421], ["Ti", 0.6667, 0.6552, 0.5411], ["Ta", 0.9679, 0.2022, 0.1808], ["Ta", 0.034, 0.5772, 0.6457], ["O", 0.8063, 0.8525, 0.8245], ["O", 0.6305, 0.5476, 0.4182], ["O", 0.5381, 0.751, 0.5818], ["Ta", 0.2487, 0.6638, 0.0553], ["Ta", 0.3138, 0.4189, 0.6404], ["O", 0.0603, 0.434, 0.7621], ["Ti", 0.8652, 0.3405, 0.4849], ["O", 0.8944, 0.6169, 0.7473], ["O", 0.4156, 0.0757, 0.2352], ["Ti", 0.5633, 0.0093, 0.3911], ["O", 0.1962, 0.5229, 0.9647], ["O", 0.3479, 0.2993, 0.0818], ["O", 0.433, 0.1029, 0.6427], ["O", 0.1841, 0.276, 0.9194], ["O", 0.8283, 0.7959, 0.1183], ["Ti", 0.2689, 0.126, 0.9344], ["O", 0.9566, 0.2162, 0.5648], ["O", 0.7764, 0.0724, 0.956], ["O", 0.1234, 0.7013, 0.7261], ["O", 0.534, 0.8365, 0.3157], ["O", 0.5932, 0.9472, 0.7667], ["Ti", 0.2738, 0.0863, 0.6425], ["O", 0.9843, 0.1632, 0.8363], ["Ti", 0.026, 0.1245, 0.4505], ["Ta", 0.6924, 0.3873, 0.7568], ["O", 0.5894, 0.4349, 0.8831], ["O", 0.0313, 0.91, 0.8456], ["O", 0.3089, 0.2499, 0.3315], ["O", 0.6481, 0.9792, 0.5205], ["O", 0.2688, 0.7723, 0.9177], ["O", 0.1291, 0.5945, 0.1728], ["O", 0.411, 0.5535, 0.0199], ["O", 0.5704, 0.1999, 0.1048], ["O", 0.991, 0.805, 0.2818], ["Ti", 0.322, 0.4157, 0.957], ["O", 0.1054, 0.1075, 0.2757], ["Ta", 0.9046, 0.8134, 0.4307], ["Ta", 0.6867, 0.0807, 0.102], ["Ti", 0.8917, 0.0111, 0.8444], ["O", 0.9504, 0.6368, 0.9902], ["Ti", 0.175, 0.8428, 0.7972], ["O", 0.4295, 0.1197, 0.9094], ["O", 0.6872, 0.6487, 0.9281], ["O", 0.1116, 0.8004, 0.0804], ["Ti", 0.3752, 0.7387, 0.6083], ["O", 0.2194, 0.0449, 0.7992], ["O", 0.9621, 0.2628, 0.3483], ["Ti", 0.7227, 0.9185, 0.6685], ["O", 0.6186, 0.6464, 0.1706], ["O", 0.9832, 0.0461, 0.101], ["O", 0.9205, 0.4797, 0.5378], ["O", 0.1774, 0.4992, 0.5702], ["O", 0.6709, 0.5453, 0.667], ["O", 0.2252, 0.0273, 0.0597], ["Ta", 0.585, 0.3545, 0.4349], ["O", 0.7604, 0.7571, 0.3566], ["O", 0.749, 0.3638, 0.349], ["Ti", 0.2818, 0.0869, 0.3378], ["O", 0.0075, 0.7058, 0.5146], ["O", 0.6282, 0.2256, 0.7624], ["O", 0.713, 0.3321, 0.5703], ["O", 0.612, 0.9189, 0.0741], ["O", 0.3638, 0.3856, 0.8021], ["O", 0.8722, 0.5592, 0.2342], ["O", 0.3253, 0.7078, 0.4519]]}, "run_times": ["r²SCAN and HSE06 on the channel's crystal in our DFT code (8 atoms): 26 s on 16 vCPUs (Intel Xeon).", "melt, quench and vibrations of the glass with PET-MAD, 6 runs (96 atoms): 2,387 to 5,076 s each on 4 vCPUs (AMD EPYC).", "r²SCAN relaxation of the glass in our DFT code, 6 runs (96 atoms): 138 to 1,057 s each on 16 vCPUs (AMD EPYC, Intel Xeon).", "levels of the glass in our DFT code, once with HSE06 and twice with dielectric-dependent PBE0, 6 runs (96 atoms): 223 to 655 s each on 16 vCPUs (AMD EPYC, Intel Xeon).", "melt and quench of the insulator on the channel with PET-MAD, 10 runs (216 atoms): 521 to 1,185 s each on 16 vCPUs (AMD EPYC, Intel Xeon).", "r²SCAN relaxation of the stack in our DFT code, 10 runs (216 atoms): 152 to 399 s each on 16 vCPUs (AMD EPYC, Intel Xeon)."]}